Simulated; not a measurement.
{"property": "binding of a point defect to a dislocation", "host": "AlN", "host_structure": "wurtzite", "dislocation": "threading screw (c-type) dislocation", "burgers_vector": "[0001], 4.98 Å long", "line": "[0001]", "form": "a bonding from a further search", "defect": "interstitial N", "series": ["Interstitials at the threading screw (c-type) dislocation in AlN, by defect", "Interstitial N at the dislocations of AlN, by dislocation"], "definition": "The defect's energy in the perfect crystal less that at its best place found at the core, each over the same cell without it, so that a positive value means attraction. The defect is defined by the atoms added and removed, and may take any shape. The main value has the Fermi level at the middle of each method's own gap, and on each side the charge that HSE06 makes stable there, among those found. The cores' own bands keep their filling.", "cell": "A periodic cell of 672 atoms, 10.0 Å long along the line, has two straight dislocations of opposite sign. Each lies 19 Å from the nearest other, and the cell was strained to cancel its mean stress, except along the line. One dislocation takes the defect.", "method": "Plane-wave PAW DFT in our DFT code, at 0 K, with no vibrations or spin–orbit coupling. Every run has a cutoff of 330 eV (the middle of its fade, and below the program's default for many elements) and Gaussian smearing of 0.01 eV. r²SCAN relaxed the structures, at its own lattice. The values in HSE06 and a dielectric-dependent r²SCAN hybrid (23.6% exact exchange, which is 1/ε∞ in r²SCAN) are single points on those. Each supercell's energy follows our DFT code's search for lower electronic states, magnetic ones included. The reference is a perfect supercell of 672 atoms with the same length along the line. Forces are under 0.02 eV/Å, at the k-point (¼, ¼, ¼). Charged cells have Kumagai and Oba's correction, with r²SCAN's static permittivity (a mean of 8.2), and the two cells are aligned by the potential at the atoms farthest from the cores. A charge counts only where our own test finds its carriers bound to the defect, and not spread through the cell or along a core. A carrier that only a hybrid's own relaxation would trap is missed.", "search": "At the core the learned potential PET-MAD made 96 relaxations, from unlike hollows and other places and from random leaps. At each charge of the main search another learned potential relaxed 76 starts. In 176 more in all, the interstitial had changed places with a near atom. DFT relaxed 26 structures: the lowest of those, and at other charges its own lowest and some with a bond opened. The perfect crystal was searched likewise, with 36 in DFT.", "known_errors": "This kind of calculation missed its small check against measurements. In Si, r²SCAN binds neutral O 44% and neutral B 90% more strongly than measured, and neutral Au 53% more weakly, though measurements average over sites. A weaker check of sites, mostly against images of nitride alloys, passed with 9 of 10: in eight cases in GaN, AlN and diamond (four from one experiment) r²SCAN puts the solute on the observed side of the core, as its size alone would, and in GaN it picks the dislocation that gathers more Al, but not the one that gathers more Mg. Binding energies in other hosts, and the charge levels, are unchecked. In 15 repeats, a cell with 1.8 times the atoms changed r²SCAN's binding by 0.025 eV (3%) on average, and by up to 0.08 eV (20%) for a charged dopant in GaAs. In 5, a longer line changed it by 0.016 eV (1%) on average. In 29 random cases, two searches from different seeds, one twice as wide and neither with exchanges of atoms, gave main values within 0.05 eV in 25. For a vacancy and an interstitial in SiC they differed by 0.6 and 0.7 eV (19 and 66%). In 6 cases the energy at some charge differed by over 0.1 eV, so the other charges and the levels are less sure. On 67 bindings in 14 semiconductors, r²SCAN in VASP differed by 0.024 eV (2%) on average, and at most by 0.18 eV (43%), for Cu in InP. That leaves out five in which VASP ended in another spin state, and those in which it gave no value. In 58 tests of r²SCAN, PBEsol and RPBE on small cells, these settings gave forces within 0.5% of those at 600 eV with the default cores.", "charge": {"at_the_core": -1, "in_the_perfect_crystal": -1}, "binding_energy_eV": {"r²SCAN": 5.01, "HSE06": 5.0, "dielectric-dependent r²SCAN hybrid": 5.05}, "agreement": "All find attraction. They span 0.05 eV, or 1% of their mean size.", "by_charge": {"+3": {"r²SCAN at the core": "changes the other dislocation's bonds, probably by passing carriers to it", "r²SCAN in the perfect crystal": "2 N + 1 Al at 1.01–1.52 Å from the defect's middle, 0.1 μB, and metastable, as freeing carriers to a band gains 0.52 eV"}, "+2": {"r²SCAN at the core": "changes the other dislocation's bonds, probably by passing carriers to it", "r²SCAN in the perfect crystal": "2 N at 0.59–0.70 Å from the defect's middle, 1.0 μB, and metastable, as freeing carriers to a band gains 0.07 eV"}, "+1": {"r²SCAN at the core": "2 N + 2 Al at 0.77–2.04 Å from the defect's middle, 0.0 μB", "r²SCAN in the perfect crystal": "2 N at 0.59–0.68 Å from the defect's middle, 2.0 μB", "binding_eV": {"r²SCAN": 5.09, "HSE06": 5.24}}, "0": {"r²SCAN at the core": "a central N with 1 N + 3 Al at 1.54–2.12 Å, 1.0 μB", "r²SCAN in the perfect crystal": "a central N with 1 N + 2 Al at 1.37–1.85 Å, 1.0 μB", "binding_eV": {"r²SCAN": 4.65}}, "−1": {"r²SCAN at the core": "a central N with 1 N + 2 Al at 1.55–1.94 Å, 0.0 μB", "r²SCAN in the perfect crystal": "a central N with 1 N + 4 Al at 1.51–2.01 Å, 0.0 μB", "binding_eV": {"r²SCAN": 5.01, "HSE06": 5.0}}, "−2": {"r²SCAN at the core": "a central N with 3 Al at 1.83–1.85 Å, 1.0 μB, but not stable while the clean core is neutral, so the core itself may hold these carriers", "r²SCAN in the perfect crystal": "a central N with 3 Al + 1 N at 1.78–2.09 Å, 1.0 μB, and metastable, as freeing carriers to a band gains 0.15 eV"}, "−3": {"r²SCAN at the core": "a central N with 3 Al at 1.78 Å, 0.0 μB, but not stable while the clean core is neutral, so the core itself may hold these carriers", "r²SCAN in the perfect crystal": "a central N with 5 Al at 1.78–2.02 Å, 0.0 μB"}}, "charge_levels": {"about": "Transitions between the charges that count, in eV above the perfect crystal's valence edge, so with no shallow, hydrogen-like ones. HSE06 has only the charges that r²SCAN makes stable, or nearly so, in or near its gap, at the core or in the crystal. The core's are given only within the window in which the clean core stays neutral, as judged by the clean array's bands and by opening or forming a bond to trap two carriers, with like trials of one. Here it's narrowed by a deeper trap, which separate runs found by relaxing a guest's charged form without the guest.", "r²SCAN": {"crystal's_gap": 4.91, "in_the_perfect_crystal": {"+1/0": 1.67, "0/−1": 2.13, "−1/−3": 4.38}, "window": [1.14, 3.24], "at_the_core": {"+1/−1": 1.94}, "binding_eV_with_the_Fermi_level_at_the_window's_ends": [5.09, 5.01]}, "HSE06": {"crystal's_gap": 5.59, "in_the_perfect_crystal": {"+2/+1": 0.4, "+1/0": 2.19, "0/−1": 2.71, "−1/−3": 4.99}, "window": [1.78, 3.77], "at_the_core": {"+1/−1": 2.57}, "binding_eV_with_the_Fermi_level_at_the_window's_ends": [5.24, 5.0]}}, "by_place": {"about": "r²SCAN's binding at each unlike place that it relaxed, with the charge −1 there and in the perfect crystal.", "columns": ["x from the core's middle (Å)", "y", "the clean site's volume (% over the crystal's)", "nearest atoms", "binding (eV)"], "rows": [[0.2, 1.0, 11.5, "a central N with 1 N + 2 Al at 1.55–1.94 Å", 5.01], [0.2, -0.3, 11.1, "1 N + 2 Al at 0.57–1.87 Å from the defect's middle", 3.32], [-0.3, 0.6, 9.8, "a central Al with 4 N at 1.96–2.17 Å", 2.65]]}, "structures_in_r²SCAN": {"about": "Of the main states. Atoms are given in Å from the middle of the defect, with z along the line, and at the core y normal to {1-100}. The crystal's nearest neighbours are 1.89 Å apart. An interstitial's clean site is the six nearest atoms of the clean cell.", "clean_core": {"period_ang": 9.96, "in_9.96_ang_of_line": {"rings_of_3_4_5_or_7_atoms": {"4": 4}, "atoms_without_their_four_usual_neighbours": {"Al bonded to 3 N": 4, "N bonded to 3 Al": 4}}, "shortest_and_longest_bonds_ang": {"Al–N": [1.75, 2.12]}, "least_and_greatest_bond_angle_deg": [82, 162]}, "at_the_core": {"ang_from_the_core's_middle": 1.0, "clean_site's_Voronoi_volume_percent_over_the_crystal's": 11.5, "electron's_potential_energy_at_the_clean_site_over_the_far_atoms'_eV": -0.36, "nearest_atoms": "a central N with 1 N + 2 Al at 1.55–1.94 Å", "host_atoms_that_moved_over_0.3_bonds": 1, "moment_added_to_the_cell_muB": 0.0, "charge_correction_eV": 0.06, "atoms": ["N 0.00 0.00 0.00", "N 1.25 0.74 -0.53", "Al -0.67 -0.23 1.79", "Al -1.67 0.73 -0.67", "Al -0.18 -2.13 0.21", "N -2.13 0.78 1.21", "Al 1.34 2.48 0.49", "Al 2.87 -0.18 -0.24", "Al 1.45 0.70 -2.45", "N -0.30 -1.99 2.17", "N -0.05 -2.51 -1.72", "N 0.12 -0.23 -3.15", "N 2.79 -0.01 1.68", "N 1.54 -2.90 0.62", "Al 1.40 0.94 2.93"]}, "in_the_perfect_crystal": {"nearest_atoms": "a central N with 1 N + 4 Al at 1.51–2.01 Å", "host_atoms_that_moved_over_0.3_bonds": 1, "moment_added_to_the_cell_muB": 0.0, "charge_correction_eV": 0.06, "atoms": ["N 0.00 -0.16 0.22", "N 0.00 0.75 -0.98", "Al -1.54 1.12 0.00", "Al 1.54 1.12 0.00", "Al 0.00 -1.91 0.13", "Al 0.00 0.15 2.21", "N 0.00 -1.80 2.03", "Al 0.00 0.25 -2.72", "N -1.62 1.15 1.92", "N 1.62 1.16 1.92", "N 1.57 -2.60 -0.61", "N -1.57 -2.60 -0.61", "N -3.08 0.19 -0.62", "N 3.08 0.19 -0.62"]}}, "run_times": ["r²SCAN relaxation of the host alone in the dipole's cell, with a search for lower electronic states, in our DFT code (672 atoms): 553 s on 16 vCPUs (AMD EPYC).", "a search of a defect's sites and shapes, with the learned potential PET-MAD, 2 runs (672 atoms): 382 to 526 s each on 16 vCPUs (Intel Xeon).", "r²SCAN relaxation of the defect in the dipole's cell, with a search for lower electronic states, in our DFT code, 26 runs (673 atoms): 22 to 168 s each on one H100.", "relaxations with a learned potential, and not DFT, 23 runs (673 atoms): 9 to 47 s each on one shared H100.", "HSE06 single point of the defect in the dipole's cell, with a search for lower electronic states, in our DFT code, 4 runs (673 atoms): 39 to 43 s each on one H100.", "HSE06 single point of the host alone in the dipole's cell, with a search for lower electronic states, in our DFT code (672 atoms): 37 s on one H200.", "r²SCAN relaxation of carriers that the clean core traps, in the dipole's cell, with a search for lower electronic states, in our DFT code, 11 runs (672 atoms): 645 to 8,561 s each on 16 vCPUs (AMD EPYC, Intel Xeon).", "r²SCAN relaxation of the host after the guest has left, in the dipole's cell, with a search for lower electronic states, in our DFT code, 3 runs (672 atoms): 529 to 1,340 s each on 16 vCPUs (AMD EPYC, Intel Xeon).", "HSE06 single point of carriers that the clean core traps, in the dipole's cell, with a search for lower electronic states, in our DFT code, 4 runs (672 atoms): 1,423 to 1,816 s each on 32 vCPUs (AMD EPYC 9755, Intel Xeon).", "r²SCAN relaxation of the host after the guest has left, in the dipole's cell, with a search for lower electronic states, in our DFT code (672 atoms): 24 s on one H100.", "dielectric-dependent r²SCAN hybrid single point of the defect in the dipole's cell, with a search for lower electronic states, in our DFT code (673 atoms): 52 s on one H100.", "dielectric-dependent r²SCAN hybrid single point of the host alone in the dipole's cell, with a search for lower electronic states, in our DFT code (672 atoms): 53 s on one H200.", "r²SCAN relaxation of the host alone in the perfect supercell, with a search for lower electronic states, in our DFT code (672 atoms): 371 s on 16 vCPUs (AMD EPYC).", "r²SCAN relaxation of the defect in the perfect supercell, with a search for lower electronic states, in our DFT code, 36 runs (673 atoms): 22 to 145 s each on one H100.", "HSE06 single point of the defect in the perfect supercell, with a search for lower electronic states, in our DFT code, 6 runs (673 atoms): 39 to 61 s each on one H100.", "HSE06 single point of the host alone in the perfect supercell, with a search for lower electronic states, in our DFT code (672 atoms): 45 s on one H200.", "dielectric-dependent r²SCAN hybrid single point of the defect in the perfect supercell, with a search for lower electronic states, in our DFT code (673 atoms): 54 s on one H100.", "dielectric-dependent r²SCAN hybrid single point of the host alone in the perfect supercell, with a search for lower electronic states, in our DFT code (672 atoms): 54 s on one H200."]}